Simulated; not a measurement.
{"formula": "Y3GeO5(OH)3", "space_group": "P2_1/m", "property": "refractive index and optical absorption", "method": {"name": "r²SCAN by independent particles, moved to HSE06's gap, without excitons, local fields, phonons or spin–orbit coupling", "program": "dft", "known_error": "In our tests on 54 crystals with direct gaps over 1.2 eV, it missed the refractive index measured below the gap by 3% on average, while Abbe numbers were about a quarter too high, and absorption near the edge was often only half the measured."}, "notes": ["The onsets share the error of HSE06's gap. In our tests on 19 crystals other than halides to which it gave over 6 eV, HSE06 missed the measured gap, mostly an edge of absorption, by 0.65 eV on average, and was usually too narrow.", "The remaining notes are on the crystal's structure and ground state.", "The gap in r²SCAN is typically 20 to 30% too narrow, by our tests."], "structure": {"cell": {"a": 5.499, "b": 10.254, "c": 5.875, "beta": 105.12}, "sites": [["Y", "2e", 0.2213, 0.25, 0.1896], ["Y", "4f", 0.3162, 0.0431, 0.699], ["Ge", "2e", 0.8064, 0.25, 0.5267], ["O", "2e", 0.4445, 0.25, 0.8979], ["O", "2e", 0.9318, 0.25, 0.8363], ["O", "4f", 0.007, 0.627, 0.5938], ["O", "4f", 0.2705, 0.0184, 0.0674], ["O", "4f", 0.4542, 0.6306, 0.539], ["H", "2e", 0.6254, 0.25, 0.9091], ["H", "4f", 0.1596, 0.5507, 0.0903]], "relaxed_in": "r²SCAN", "starting_structure": "a guess, made by putting other elements into another crystal's structure, and relaxing or resizing it with learned potentials"}, "values": {"refractive_index_at_long_wavelengths": 1.83, "electronic_permittivity": 3.37, "refractive_index_at_589_nm": 1.86, "refractive_index_at_589_nm_by_polarisation": {"at 50° from c": 1.85, "along b": 1.86, "at 35° from a": 1.86}, "birefringence_at_long_wavelengths": 0.014, "birefringence_at_589_nm": 0.014, "abbe_number": 55, "onset_of_direct_absorption_at_1_per_μm_eV": 6.3, "onset_above_band_gap_eV": 0.2, "onset_of_direct_absorption_at_10_per_μm_eV": 6.97, "direct_absorption_at_589_nm_per_μm": 0, "efficiency_of_an_ideal_solar_cell_0.5_μm_thick_by_direct_absorption_percent": 0.0}, "ground_state": {"method": "r²SCAN", "program": "dft", "energy_above_hull_meV_per_atom": 0, "magnetic_order": "none"}, "notes_on_the_results": {"notes": ["Every transition is moved up by 1.09 eV, which makes the least direct gap 6.11 eV, as in HSE06. That is also its band gap, to within 0.02 eV.", "The transition across r²SCAN's least direct gap, at Γ, is forbidden or nearly so: its Kane energy 2|p|²/m is under 0.01 eV. The first transition at that point whose mean Kane energy is 1 eV or more lies 0.16 eV higher.", "Some polarisation reaches 1 per μm at 6.27 eV, and at 6.56 eV all of them do, a spread of 0.29 eV. The first polarisation lies along b and the last nearly perpendicular to the ab plane, 90° apart.", "Up to 13 eV, the mean ε₂, smoothed by 0.1 eV, has a peak of 5.3 at 9.7 eV."]}, "run_times": {"this_property": ["HSE06 single point with band energies (30 atoms, 18 k-points, bands at 6 k-points): 34 s on 16 vCPUs (Intel Xeon).", "r²SCAN single point with independent-particle optics (30 atoms, 48 k-points, 204 bands, k·p interpolation between the k-points): 2.1 min on 4 vCPUs (Intel Xeon).", "r²SCAN single point with independent-particle optics (30 atoms, 48 k-points, 1 k-point for the optics, 81 empty bands): 56 s on 4 vCPUs (Intel Xeon).", "Together these used 21 vCPU-minutes."]}}